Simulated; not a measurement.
{"material": "amorphous SiO₂/largely crystalline HfO₂ with an oxide layer of 75% Nb and 25% Ge", "family": "dipole layers between amorphous silica and largely crystalline hafnia", "design": {"dopant": "Ge", "codopant": "Nb", "share": 75}, "added_cations_1e14_per_cm2": {"Ge": 1.81, "Nb": 5.44}, "method": "Learned potentials made this structure. NEP89 quenched the two films, and PET-MAD relaxed them, and then, with every mass set to 25 u, melted the middle of the stack at 5000 K, held it at 3200 K for 4.5 ps, cooled it to 1400 K in 9 ps and then to 100 K, and relaxed it. r²SCAN at 500 eV (PAW, Γ point, dipole correction) then relaxed it for up to 12 steps, towards 0.12 eV/Å. Atoms tagged 0 stayed where the potentials put them, and those tagged 2 moved as one body. The undoped stacks' and crystalline oxides' values were calculated beforehand in the DFT code, with the same PAW files. A threshold shift is the vacuum step of a blank, which is the same stack with a layer of HfO₂, less this stack's.", "check_against_measurements": "This method missed its check: for six elements, differences between mean shifts were 0.32 V off, where 0.25 was allowed and predicting no change gives 0.44. That supports a large change's direction, and not its size. The other quantities are unchecked. No measured shift was compared for Ge. No measured shift was compared for Nb.", "limits": "There is no silicon channel, gate metal or fixed charge, and the layer was put at the interface by hand. The potentials have no explicit long-range electrostatics. PET-MAD's energies favour large dipoles more than r²SCAN's do, so it probably exaggerates differences between layers. The slab's free faces can set its gap. The melt's height is fixed by an assumed volume for each oxide, which the added thickness mostly repeats.", "note": "This is one small glass. Its step scatters from glass to glass by 0.6 to 1.2 V, depending on the layer, so only the mean of many is a prediction. A state's shares are as the DFT code divides it among the atoms, and another division would give other shares.", "zero_of_the_shifts": "The blank only adds HfO₂ to HfO₂, which should shift nothing, yet its vacuum step lies 0.26 ± 0.05 V from that of the stack with no layer, for an unknown cause. So the zero of these shifts is unsure by about that much, and those from the blank were mostly more negative than the measured ones. This layer's mean shift is negative from the blank and positive from the stack with no layer, so the calculation doesn't show which way it moves a threshold.", "threshold_shift_of_all_cells_V": {"mean": -0.16, "standard_error": 0.061, "cells": 126, "mean_from_the_stack_with_no_layer": 0.1}, "r2SCAN": {"vacuum_step_hafnia_less_silica_eV": -1.801, "slab_gap_eV": 3.383, "highest_filled_state_shares": {"Si": 0.0, "O": 0.95, "Hf": 0.03, "Nb": 0.01, "Ge": 0.0}, "lowest_empty_state_shares": {"Si": 0.01, "O": 0.33, "Hf": 0.04, "Nb": 0.62, "Ge": 0.0}, "threshold_shift_V": -0.221, "largest_force_left_eV_per_angstrom": 0.531, "dopants": {"Ge": {"effective_coordination_number": 4.41, "oxygen_bond_angstrom": 1.785, "share_of_its_oxygens_on_Si": 0.33, "share_of_its_oxygens_on_Hf": 0.44}, "Nb": {"effective_coordination_number": 4.82, "oxygen_bond_angstrom": 1.939, "share_of_its_oxygens_on_Si": 0.29, "share_of_its_oxygens_on_Hf": 0.57}}, "Si_O_Si_bridges": 39, "oxygens_on_one_Si": 18, "O_O_bonds": 0}, "structure_from_the_learned_potentials": {"cell_angstrom": [10.5, 10.5, 30.0], "elements": "Si O Si O Si O Si Si O O O Si O Si O O O Si O O O O Si O Si O O O O Si O O O O O O Si Si Si Si Si O O O O O Si O O O O O O O O O Si O O O Si Si O O O Si O Si O O Si Si O O Hf Hf O O Hf O Hf O O O O Hf Hf O Hf O Hf O O Hf O O O O O Hf O Hf O O O O Hf O O O O Hf O O Hf O O Hf Hf O O Hf O Hf Hf O Hf O O O Hf O O O Hf O O O O O O Hf Hf O O O O O O Nb O O Nb O O O O O Nb Ge O O O O Nb Nb O Ge O Nb O", "tags": "010100001111110111111101100110010010111010000111100000100001010011010010121221122121122112221112211121211111221211112211122212121221221222121222111111111111111111111111111", "positions_angstrom": [[3.743, 9.258, 7.429], [6.042, 2.289, 10.937], [0.996, 9.025, 6.588], [3.442, 1.68, 10.823], [5.669, 6.847, 7.595], [3.729, 0.395, 7.643], [1.188, 6.043, 6.268], [9.689, 3.949, 6.037], [9.018, 8.744, 13.234], [1.7, 8.282, 12.6], [5.08, 6.292, 12.197], [8.59, 0.306, 9.121], [1.126, 7.638, 10.215], [10.454, 3.475, 11.171], [6.398, 7.084, 9.02], [7.713, 6.41, 12.894], [6.054, 5.105, 14.33], [6.184, 6.429, 13.394], [0.293, 4.627, 10.078], [8.375, 9.162, 8.778], [3.478, 9.32, 14.355], [4.202, 4.185, 10.848], [3.985, 4.706, 6.39], [7.729, 2.163, 15.92], [1.964, 1.116, 11.131], [5.349, 4.508, 5.464], [6.988, 3.467, 7.298], [10.245, 2.033, 15.068], [1.834, 0.747, 12.72], [10.188, 5.199, 8.702], [9.614, 4.097, 7.664], [8.683, 10.356, 15.395], [8.946, 6.193, 8.987], [3.477, 3.138, 6.628], [10.259, 6.625, 12.211], [4.702, 2.614, 8.71], [8.503, 3.278, 20.976], [8.825, 7.415, 12.319], [4.604, 2.702, 10.327], [4.295, 1.884, 7.325], [9.127, 1.303, 16.001], [2.595, 9.152, 6.28], [4.532, 5.652, 7.64], [8.241, 4.316, 5.331], [0.747, 9.041, 8.198], [8.838, 3.289, 10.982], [3.84, 5.236, 12.034], [8.513, 0.571, 10.755], [0.439, 9.242, 14.941], [8.18, 1.117, 6.293], [0.695, 7.567, 5.921], [9.844, 1.242, 8.303], [0.072, 10.287, 6.099], [0.232, 5.026, 5.451], [1.734, 10.232, 10.332], [2.716, 5.594, 5.864], [6.854, 4.629, 6.146], [5.634, 1.477, 6.513], [7.288, 1.22, 8.704], [2.266, 3.382, 15.287], [9.772, 1.103, 6.651], [9.307, 8.986, 14.83], [5.046, 8.304, 7.092], [3.22, 8.6, 8.822], [5.912, 7.784, 14.249], [8.006, 7.554, 9.328], [6.85, 6.189, 6.656], [1.744, 8.897, 9.436], [0.929, 5.877, 7.879], [10.278, 2.436, 5.853], [1.245, 7.019, 11.684], [7.044, 1.832, 7.208], [2.93, 8.45, 16.841], [3.043, 3.023, 22.656], [5.464, 1.134, 19.415], [1.794, 6.515, 24.242], [5.897, 4.77, 24.666], [1.693, 8.095, 20.812], [2.697, 9.876, 20.588], [0.648, 4.766, 24.669], [1.795, 3.018, 24.242], [6.341, 9.78, 19.081], [8.292, 3.017, 22.656], [4.148, 1.263, 21.024], [6.384, 6.086, 19.296], [9.706, 8.266, 23.138], [7.044, 3.018, 24.243], [5.214, 2.991, 15.143], [0.064, 1.031, 19.234], [0.65, 8.266, 24.662], [4.457, 8.27, 23.138], [5.572, 10.019, 22.853], [7.287, 4.009, 20.24], [5.396, 7.911, 19.312], [6.329, 2.533, 18.302], [0.65, 1.268, 24.665], [8.291, 6.521, 22.656], [9.308, 9.917, 19.4], [3.718, 6.499, 15.523], [0.326, 3.846, 14.633], [3.091, 4.771, 24.614], [8.072, 6.338, 20.51], [0.32, 6.514, 22.853], [0.802, 2.155, 10.746], [4.248, 8.41, 20.98], [1.673, 4.632, 20.88], [7.749, 9.803, 20.584], [6.868, 7.983, 20.785], [0.322, 3.018, 22.852], [3.041, 10.017, 22.654], [1.293, 9.874, 19.0], [9.707, 4.766, 23.139], [3.705, 2.481, 18.805], [4.116, 4.883, 20.971], [2.352, 2.783, 17.348], [2.302, 0.876, 16.669], [8.342, 1.271, 24.614], [1.793, 10.016, 24.239], [2.201, 6.569, 17.316], [1.56, 1.163, 20.801], [3.012, 4.678, 17.159], [9.707, 1.268, 23.138], [5.899, 1.268, 24.668], [7.043, 6.519, 24.241], [2.642, 2.872, 20.547], [3.092, 8.268, 24.613], [0.16, 8.145, 19.375], [3.091, 1.27, 24.607], [5.458, 4.816, 16.868], [8.338, 4.769, 24.611], [4.457, 4.769, 23.139], [9.409, 4.669, 21.086], [8.342, 8.268, 24.614], [8.291, 10.02, 22.657], [9.42, 6.35, 16.854], [5.571, 3.018, 22.854], [3.042, 6.518, 22.656], [5.9, 8.271, 24.665], [3.891, 10.139, 18.903], [0.318, 10.017, 22.852], [4.846, 10.055, 16.352], [4.459, 1.268, 23.137], [7.045, 10.018, 24.243], [5.57, 6.52, 22.851], [2.424, 5.946, 11.682], [5.701, 7.707, 17.226], [0.381, 3.872, 12.668], [8.242, 7.846, 10.889], [0.51, 5.364, 16.083], [6.58, 4.391, 18.222], [6.88, 1.101, 20.784], [8.747, 7.68, 15.584], [4.067, 4.486, 15.338], [9.423, 8.018, 21.057], [8.735, 4.337, 14.678], [3.642, 6.796, 18.931], [9.017, 6.872, 18.83], [0.401, 7.671, 17.317], [2.673, 6.176, 20.596], [3.314, 10.122, 17.232], [3.595, 4.553, 13.462], [8.203, 4.754, 17.434], [1.11, 2.827, 18.848], [9.378, 1.936, 20.704], [7.147, 3.338, 14.598], [4.798, 8.196, 15.747], [7.474, 2.232, 13.118], [7.698, 2.034, 11.37], [1.277, 6.315, 19.122], [1.858, 9.674, 13.783], [9.71, 1.304, 17.48]]}, "structure_after_r2SCAN": {"cell_angstrom": [10.5, 10.5, 30.0], "elements": "Si O Si O Si O Si Si O O O Si O Si O O O Si O O O O Si O Si O O O O Si O O O O O O Si Si Si Si Si O O O O O Si O O O O O O O O O Si O O O Si Si O O O Si O Si O O Si Si O O Hf Hf O O Hf O Hf O O O O Hf Hf O Hf O Hf O O Hf O O O O O Hf O Hf O O O O Hf O O O O Hf O O Hf O O Hf Hf O O Hf O Hf Hf O Hf O O O Hf O O O Hf O O O O O O Hf Hf O O O O O O Nb O O Nb O O O O O Nb Ge O O O O Nb Nb O Ge O Nb O", "tags": "010100001111110111111101100110010010111010000111100000100001010011010010121221122121122112221112211121211111221211112211122212121221221222121222111111111111111111111111111", "positions_angstrom": [[3.743, 9.258, 7.429], [6.076, 2.343, 10.97], [0.996, 9.025, 6.588], [3.576, 1.413, 10.855], [5.669, 6.847, 7.595], [3.729, 0.395, 7.643], [1.188, 6.043, 6.268], [9.689, 3.949, 6.037], [8.92, 8.222, 13.387], [1.47, 8.242, 12.577], [4.983, 5.936, 12.202], [8.587, 0.287, 9.117], [1.227, 7.49, 10.174], [10.528, 3.346, 11.16], [6.398, 7.084, 9.02], [7.684, 5.937, 12.659], [6.058, 4.496, 14.062], [6.194, 5.916, 13.28], [0.318, 4.509, 10.04], [8.374, 9.136, 8.792], [3.43, 8.558, 14.36], [3.975, 4.004, 10.767], [3.985, 4.706, 6.39], [7.806, 1.483, 15.851], [2.079, 0.92, 11.261], [5.349, 4.508, 5.464], [6.988, 3.467, 7.298], [10.27, 1.295, 15.029], [2.033, 0.44, 12.834], [10.188, 5.199, 8.702], [9.614, 4.097, 7.664], [8.687, 9.598, 15.601], [8.946, 6.193, 8.987], [3.477, 3.138, 6.628], [10.22, 6.398, 12.035], [4.702, 2.614, 8.71], [8.672, 2.187, 20.882], [8.76, 7.079, 12.264], [4.598, 2.573, 10.333], [4.295, 1.884, 7.325], [9.168, 0.592, 16.015], [2.595, 9.152, 6.28], [4.532, 5.652, 7.64], [8.241, 4.316, 5.331], [0.747, 9.041, 8.198], [8.926, 3.138, 10.892], [3.691, 4.966, 12.03], [8.498, 0.497, 10.746], [0.487, 8.652, 15.016], [8.18, 1.117, 6.293], [0.695, 7.567, 5.921], [9.844, 1.242, 8.303], [0.072, 10.287, 6.099], [0.232, 5.026, 5.451], [1.703, 10.108, 10.396], [2.716, 5.594, 5.864], [6.854, 4.629, 6.146], [5.634, 1.477, 6.513], [7.288, 1.22, 8.704], [2.408, 2.479, 15.139], [9.772, 1.103, 6.651], [9.379, 8.289, 14.947], [5.046, 8.304, 7.092], [3.22, 8.6, 8.822], [6.007, 7.183, 14.274], [7.997, 7.544, 9.347], [6.85, 6.189, 6.656], [1.741, 8.823, 9.445], [0.929, 5.877, 7.879], [10.278, 2.436, 5.853], [1.201, 6.935, 11.681], [7.044, 1.832, 7.208], [2.998, 7.419, 16.839], [3.247, 1.909, 22.556], [5.725, 0.008, 19.305], [1.998, 5.401, 24.143], [6.102, 3.655, 24.567], [1.858, 7.106, 20.653], [2.921, 8.828, 20.533], [0.852, 3.652, 24.569], [1.999, 1.903, 24.143], [6.614, 8.66, 18.998], [8.497, 1.902, 22.557], [4.396, 0.186, 20.926], [6.617, 4.979, 19.125], [9.91, 7.151, 23.039], [7.249, 1.904, 24.143], [5.257, 2.208, 14.774], [0.307, 0.112, 19.091], [0.854, 7.152, 24.563], [4.661, 7.155, 23.038], [5.776, 8.905, 22.753], [7.414, 2.907, 20.215], [5.608, 6.809, 19.225], [6.629, 1.42, 18.235], [0.854, 0.154, 24.566], [8.496, 5.406, 22.556], [9.669, 8.917, 19.359], [3.901, 5.635, 15.518], [0.509, 3.079, 14.615], [3.295, 3.657, 24.515], [8.304, 5.259, 20.372], [0.524, 5.4, 22.753], [0.982, 2.05, 10.871], [4.436, 7.286, 20.903], [1.864, 3.543, 20.779], [8.019, 8.671, 20.464], [7.081, 6.864, 20.696], [0.526, 1.904, 22.753], [3.245, 8.903, 22.555], [1.64, 8.931, 18.652], [9.911, 3.651, 23.04], [4.009, 1.36, 18.657], [4.285, 3.728, 20.846], [2.713, 1.767, 17.168], [2.355, -0.111, 16.464], [8.546, 0.157, 24.514], [1.997, 8.902, 24.14], [2.401, 5.503, 17.217], [1.792, 0.111, 20.657], [3.466, 3.647, 17.006], [9.911, 0.154, 23.039], [6.103, 0.153, 24.568], [7.247, 5.404, 24.142], [2.945, 1.83, 20.42], [3.296, 7.154, 24.513], [0.361, 7.145, 19.21], [3.295, 0.155, 24.508], [6.216, 3.74, 16.462], [8.543, 3.655, 24.511], [4.661, 3.655, 23.04], [9.586, 3.574, 20.98], [8.546, 7.154, 24.515], [8.495, 8.905, 22.558], [9.587, 5.363, 16.737], [5.775, 1.904, 22.754], [3.246, 5.404, 22.556], [6.104, 7.156, 24.566], [4.123, 9.016, 18.91], [0.522, 8.902, 22.753], [4.707, 9.189, 16.489], [4.663, 0.154, 23.037], [7.249, 8.904, 24.144], [5.775, 5.406, 22.752], [2.358, 5.844, 11.861], [5.822, 6.798, 17.167], [0.318, 3.642, 12.735], [8.187, 7.769, 10.927], [0.841, 4.438, 16.12], [6.966, 3.257, 18.125], [7.152, -0.026, 20.672], [8.978, 6.89, 15.645], [4.196, 3.675, 15.073], [9.62, 6.939, 20.94], [8.902, 3.934, 15.108], [3.844, 5.66, 18.874], [9.178, 5.974, 18.698], [0.616, 6.649, 17.233], [2.846, 5.093, 20.497], [3.091, 9.076, 17.414], [3.457, 4.041, 13.343], [8.694, 3.641, 17.764], [1.483, 1.819, 18.672], [9.619, 0.903, 20.573], [7.243, 2.939, 14.788], [4.858, 7.444, 15.773], [7.684, 2.154, 13.124], [7.727, 1.979, 11.369], [1.463, 5.252, 19.045], [1.927, 9.362, 13.987], [9.773, 0.578, 17.493]]}, "run_times": ["melt and quench of 2 cells with the learned potential PET-MAD, 64 runs (171 atoms): 3,231 to 6,951 s each on 4 vCPUs (AMD EPYC).", "r²SCAN relaxation, 127 runs (171 atoms): 97 to 907 s each on 16 vCPUs (AMD EPYC, Intel Xeon).", "HSE06 single point, 4 runs (171 atoms): 388 to 1,281 s each on 16 vCPUs (AMD EPYC, Intel Xeon)."]}